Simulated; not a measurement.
{"formula": "NbO2", "space_group": "P2/c", "property": "optical response and colour of a metal", "method": {"name": "r²SCAN", "program": "dft", "known_error": "In our tests on 21 metals, its reflectance near 633 nm missed the measured one by 4 percentage points in the median, but by 19 to 28 in copper, TiN and AuAl₂, and in an earlier test by 38 in VN."}, "notes": ["The spectrum is that of independent particles, without local fields or spin–orbit coupling. The free electrons' damping isn't calculated, but taken as 0.1 eV. The transitions between bands are smeared by 0.1 eV, and their lifetimes, which would smooth peaks and dips, are left out.", "A reflectance is a flat surface's at normal incidence, and the colour is that of its mirror reflection in daylight. They and ε are means over polarisations. The film is free-standing and has that mean ε, and the sunlight is AM1.5G. The sphere is far smaller than the wavelength, and a value for a range is a mean over photon energy. The dip is the lowest clear local minimum from 390 to 750 nm, and its place is only rough.", "Correlation, which makes the electrons of a narrow d band heavier, is left out, so the real plasma energies are probably lower.", "The lowest plasmon is taken as the first energy at which ε₁ rises through zero with an ε₂ under 2, or under 5 if that zero is sharp. The strongest peak of energy loss can lie far higher."], "caution": "The crystal's structure or ground state is in some doubt; see the notes after the results.", "structure": {"cell": {"a": 4.836, "b": 5.732, "c": 5.044, "beta": 94.25}, "sites": [["Nb", "2e", 0, 0.1246, 0.25], ["Nb", "2f", 0.5, 0.664, 0.25], ["O", "4g", 0.2493, 0.1414, 0.9255], ["O", "4g", 0.2731, 0.3802, 0.4076]], "relaxed_in": "r²SCAN", "starting_structure": "a calculated one from the Alexandria database"}, "values": {"unscreened_plasma_energy_of_free_electrons_eV": 1.55, "least_unscreened_plasma_energy_over_polarisations_eV": 1.28, "polarisation_of_plasmon_and_onset": "in the direction in which the crystal conducts best", "lowest_plasmon_eV": 3.4, "interband_onset_eV": null, "width_of_clear_window_above_plasmon_eV": 0.0, "reflectance_percent": {"450 nm": 24, "550 nm": 23, "633 nm": 38, "650 nm": 41}, "permittivity_at_633_nm": {"ε1": -1.2, "ε2": 5.9}, "dip_in_reflectance": {"wavelength_nm": 520, "reflectance_percent": 19}, "interband_ε2": {"0.5 eV": 25, "0.75 eV": 28, "1 eV": 20, "1.25 eV": 20, "1.5 eV": 14, "2 eV": 5.6, "3 eV": 2.5, "5 eV": 5.8}, "plasmonic_quality_−ε1/ε2_at_633_nm": 0.2, "colour_CIELAB": {"L*": 58, "a*": 16, "b*": 5, "C*": 17}, "sunlight_absorbed_by_an_opaque_piece_percent": 60, "daylight_through_a_10_nm_film_percent": 64, "width_of_hyperbolic_range_eV": 0.0, "absorption_of_a_small_sphere_in_water_um2_per_um3": {"400 to 700 nm": 23, "700 to 1350 nm": 9.9}, "mean_interband_ε2_from_800_to_2500_nm": 22}, "ground_state": {"method": "r²SCAN", "program": "dft", "energy_above_hull_meV_per_atom": 78, "magnetic_order": "none"}, "notes_on_the_results": {"notes": ["The free electrons' plasma energy is 1.55 eV (1.9 along c, 1.4 along a and 1.3 along b). The plasmon is given for light polarised in the direction in which the crystal conducts best. That polarisation's ε₁ first rises through zero at 0.26 eV, but with an ε₂ of 69 that is too damped to count as a plasmon. The lowest zero that is sharp, or has little loss, is the plasmon at 3.40 eV.", "Up to 8 eV, the mean ε₂ of the transitions between bands has local peaks of 30 at 0.7 eV and 6.4 at 5.8 eV. For light polarised in the direction in which the crystal conducts best, the ε₂ of the transitions between bands is already over 1 at 0.3 eV, the lowest energy that is looked at, so no onset is given. But it falls under 1 higher up. Counting only energies below 5 eV, it stays there longest from 3.44 eV, and that stretch ends at 4.07 eV. It is over 1 at the plasmon, so no clear window, in which it would stay under 1, opens there.", "At 633 nm, by axis, ε is −4.4 + 6.8i at 11° from c, −1.0 + 5.2i along b and 2.0 + 5.7i at 15° from a. Depending on the polarisation, the reflectance runs from 29 to 49%, a contrast of 20 points.", "Between 0.5 and 5 eV, a small sphere of it in water absorbs with its most prominent peak at 3.20 eV, where its cross-section for each volume is 41 μm² per μm³ and ε is −2.5 + 2.5i for the polarisation that absorbs most. The sphere's plasmon needs ε₁ near −3.5 and a small ε₂.", "From 0.74 eV to 2.31 eV, ε₁ is negative for one polarisation and positive for another, and that is the widest of several such stretches. But to count as hyperbolic it has to be larger in size than ε₂ in both, and no such range is 0.05 eV wide. Within that stretch it comes nearest at 1.84 eV, where ε is −6.8 + 7.6i at 5° from c and 2.7 + 5.7i nearly perpendicular to the bc plane.", "The remaining notes are on the crystal's structure and ground state.", "The crystal lies 78 meV per atom above another structure of this formula, one from the Materials Project in space group I4_1/a.", "The ground state's bands, in r²SCAN, touch or overlap only slightly, and that functional can close a real gap."]}, "run_times": {"this_property": ["r²SCAN single point with independent-particle optics (12 atoms, 450 k-points, 66 empty bands): 14 min on 16 vCPUs (AMD EPYC)."]}}